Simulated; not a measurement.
{"material": "amorphous La₀.₈Al₀.₂O₁.₅ on 4H-SiC", "family": "amorphous insulators on GaN and silicon carbide", "design": {"channel": "4H-SiC", "host": "La", "guest": "Al", "share": 0.2, "nitrogen": 0}, "what": "one cell of amorphous La₀.₈Al₀.₂O₁.₅", "formula": "Al8La32O60", "method": "Quenched from the melt with the learned potential PET-MAD, which also gave the vibrations, and relaxed with its cell in r²SCAN (our DFT code). The gap with vibrations is from one snapshot, so its difference from the gap at rest is noisy. A gap is at Γ. It passes over one filled level for every 20 anions, and up to as many empty ones that are spread over fewer than ten atoms. The optical permittivity is from r²SCAN in VASP.", "check_against_measurements": {"summary": "Barriers for holes were compared with 18 photoemission values from three groups, mostly of simple oxides on GaN. A change of insulator within one group's values was 0.63 eV off, against 1.03 eV for predicting no change, but among the metal oxides alone it was hardly better than predicting no change. Barriers for electrons failed the same check (1.6 eV off, no better than no change), and oxynitrides, the interface's own dipole and the other properties are unchecked.", "properties": {"barrier for holes": {"bar": "missed, with an error in a change of 0.63 eV, where 0.5 was allowed and predicting no change gives 1.03", "least_change_taken_as_resolved": "0.65 eV"}}, "failed": {"barrier for electrons": "an error in a change of 1.63 eV, against a bar of 0.50 and 1.60 for predicting no change"}}, "known_limit": "Against 12 measured cases on GaN and SiC, ten of this method's conduction edges were within about 0.8 eV, as often high as low. MgO's was about 3 eV too low, and that of an oxide of Al and Ti 1.5 eV too high. So a change in the barrier for electrons between insulators was no better than predicting none.", "caveats": ["By our own rule, a cell is partly crystallised if its cations' strongest Bragg peak is over half a perfect crystal's. Glassy ones have 0.15 to 0.4 of it, and some lie between.", "The hybrid's gaps of these glasses can miss those of real films by about 2 eV either way. Silica's is 9.9 eV against a measured 8.9 (Afanas'ev and Stesmans, 2000), and MgO's barriers on GaN are 2.3 eV for holes and 0.1 for electrons, against a measured 1.2 and 2.8 (Supardan and colleagues, 2019)."], "quench_ps": 13.8, "partly_crystallised": false, "density_g_cm3": 5.724, "optical_permittivity_zz": 3.928, "gap_ev": {"r2scan": 4.08, "hse06": 5.086, "dielectric_dependent_pbe0": 5.867, "dielectric_dependent_pbe0_with_vibrations": 5.276}, "cations": {"Al": {"anions_around": 4.125, "median_bond_angstrom": 1.779}, "La": {"anions_around": 6.531, "median_bond_angstrom": 2.485}}, "largest_force_left_ev_angstrom": 0.021, "structure_from_learned_potential": {"lattice_angstrom": [[11.806, 0.0, 0.0], [0.0, 11.806, 0.0], [0.0, 0.0, 11.806]], "sites_fractional": [["O", 0.6994, 0.3282, 0.5593], ["La", 0.295, 0.227, 0.7108], ["O", 0.1977, 0.9814, 0.0354], ["O", 0.6167, 0.1286, 0.8654], ["La", 0.1978, 0.4563, 0.9654], ["La", 0.921, 0.8688, 0.2331], ["O", 0.5883, 0.6821, 0.7005], ["La", 0.4259, 0.6287, 0.7926], ["O", 0.4985, 0.186, 0.336], ["O", 0.9102, 0.8784, 0.5812], ["La", 0.332, 0.0797, 0.4519], ["O", 0.8636, 0.0816, 0.8771], ["La", 0.6308, 0.3421, 0.208], ["O", 0.1302, 0.5542, 0.8089], ["O", 0.9088, 0.107, 0.6595], ["Al", 0.4465, 0.1305, 0.2047], ["La", 0.8534, 0.4104, 0.4789], ["La", 0.6035, 0.9178, 0.3434], ["O", 0.8039, 0.3387, 0.7817], ["La", 0.2051, 0.7966, 0.9472], ["O", 0.2994, 0.1095, 0.2344], ["O", 0.1437, 0.9662, 0.8062], ["La", 0.417, 0.614, 0.4567], ["Al", 0.9911, 0.6774, 0.0665], ["O", 0.109, 0.2758, 0.6559], ["O", 0.534, 0.0184, 0.1636], ["O", 0.3807, 0.8336, 0.0855], ["O", 0.989, 0.7315, 0.9287], ["O", 0.7707, 0.5356, 0.9124], ["La", 0.9715, 0.0432, 0.4931], ["La", 0.3291, 0.3526, 0.2681], ["O", 0.2969, 0.4885, 0.1416], ["Al", 0.6292, 0.5172, 0.975], ["O", 0.3278, 0.699, 0.2831], ["O", 0.3213, 0.3633, 0.8483], ["O", 0.0983, 0.7655, 0.1287], ["O", 0.0881, 0.7773, 0.3565], ["O", 0.9211, 0.2365, 0.3961], ["O", 0.8114, 0.775, 0.7849], ["La", 0.9848, 0.2301, 0.8063], ["La", 0.7095, 0.7896, 0.6022], ["La", 0.4916, 0.9738, 0.7903], ["Al", 0.5189, 0.8892, 0.0878], ["O", 0.4908, 0.4908, 0.5933], ["O", 0.5473, 0.4622, 0.8598], ["O", 0.2894, 0.6568, 0.6249], ["La", 0.7092, 0.1594, 0.6951], ["O", 0.1379, 0.1838, 0.9299], ["La", 0.6591, 0.4893, 0.6954], ["La", 0.5103, 0.319, 0.5037], ["O", 0.5952, 0.9116, 0.9631], ["O", 0.8003, 0.2193, 0.1828], ["O", 0.4116, 0.9232, 0.367], ["O", 0.8173, 0.5862, 0.6], ["O", 0.0743, 0.7392, 0.6826], ["O", 0.3054, 0.2735, 0.4972], ["O", 0.3072, 0.6273, 0.9589], ["La", 0.1297, 0.373, 0.4854], ["Al", 0.8637, 0.1416, 0.2911], ["O", 0.046, 0.542, 0.0909], ["O", 0.3561, 0.0248, 0.639], ["O", 0.1609, 0.994, 0.4906], ["Al", 0.1573, 0.6096, 0.6738], ["O", 0.3505, 0.8218, 0.8007], ["O", 0.6806, 0.3505, 0.0043], ["La", 0.2335, 0.8712, 0.644], ["O", 0.2575, 0.4916, 0.3969], ["Al", 0.8021, 0.3845, 0.9239], ["La", 0.9749, 0.7051, 0.4936], ["O", 0.0661, 0.5316, 0.5857], ["La", 0.7048, 0.64, 0.2804], ["O", 0.822, 0.7659, 0.3725], ["O", 0.5893, 0.7322, 0.4255], ["O", 0.5009, 0.2392, 0.6887], ["La", 0.2596, 0.8747, 0.246], ["O", 0.9338, 0.3497, 0.9798], ["O", 0.9996, 0.4991, 0.3575], ["La", 0.4909, 0.2761, 0.9104], ["O", 0.1257, 0.322, 0.2148], ["La", 0.4326, 0.635, 0.1179], ["O", 0.8585, 0.6882, 0.1357], ["O", 0.3525, 0.1011, 0.8706], ["O", 0.7697, 0.4481, 0.3088], ["O", 0.9891, 0.0643, 0.2463], ["O", 0.4952, 0.4523, 0.3355], ["La", 0.1265, 0.1429, 0.1334], ["La", 0.1523, 0.5988, 0.2644], ["La", 0.9391, 0.9236, 0.7766], ["La", 0.7354, 0.765, 0.9756], ["O", 0.6414, 0.9732, 0.6492], ["Al", 0.2145, 0.0569, 0.9066], ["O", 0.8211, 0.9196, 0.0726], ["O", 0.6124, 0.5242, 0.1264], ["O", 0.5656, 0.6573, 0.9587], ["O", 0.4608, 0.2526, 0.1179], ["La", 0.9413, 0.3968, 0.1858], ["La", 0.9317, 0.6084, 0.7848], ["O", 0.5996, 0.7949, 0.1782], ["La", 0.735, 0.0813, 0.0189], ["O", 0.7918, 0.0245, 0.3497]]}, "structure_after_r2scan": {"lattice_angstrom": [[11.916, -0.161, -0.087], [-0.161, 11.83, -0.195], [-0.087, -0.195, 11.573]], "sites_fractional": [["O", 0.6916, 0.3405, 0.5553], ["La", 0.2829, 0.2186, 0.707], ["O", 0.1949, 0.9893, 0.0363], ["O", 0.6246, 0.1257, 0.8447], ["La", 0.1918, 0.4445, 0.9632], ["La", 0.898, 0.886, 0.2335], ["O", 0.593, 0.6974, 0.7122], ["La", 0.4218, 0.6178, 0.7859], ["O", 0.5052, 0.1994, 0.3342], ["O", 0.0013, 0.8944, 0.5917], ["La", 0.353, 0.0852, 0.4591], ["O", 0.8925, 0.0948, 0.9077], ["La", 0.6318, 0.3435, 0.2132], ["O", 0.1071, 0.5091, 0.8007], ["O", 0.8863, 0.0964, 0.6696], ["Al", 0.45, 0.1342, 0.202], ["La", 0.8549, 0.4237, 0.4844], ["La", 0.6042, 0.9236, 0.3563], ["O", 0.8017, 0.3372, 0.7753], ["La", 0.22, 0.8031, 0.9424], ["O", 0.3045, 0.1245, 0.2344], ["O", 0.149, 0.9648, 0.8054], ["La", 0.409, 0.6165, 0.457], ["Al", 0.9902, 0.6905, 0.0816], ["O", 0.0958, 0.2201, 0.6245], ["O", 0.5356, 0.0221, 0.1672], ["O", 0.3777, 0.8345, 0.0839], ["O", 0.009, 0.7432, 0.9421], ["O", 0.7658, 0.5356, 0.9117], ["La", 0.0044, 0.0682, 0.5085], ["La", 0.3344, 0.3517, 0.2606], ["O", 0.2953, 0.4843, 0.1358], ["Al", 0.6269, 0.5121, 0.9771], ["O", 0.3351, 0.696, 0.2811], ["O", 0.3223, 0.3588, 0.8414], ["O", 0.0757, 0.7789, 0.1778], ["O", 0.1563, 0.748, 0.428], ["O", 0.9237, 0.248, 0.407], ["O", 0.8212, 0.7879, 0.7863], ["La", 0.979, 0.2351, 0.8038], ["La", 0.7088, 0.7876, 0.6015], ["La", 0.4802, 0.967, 0.7727], ["Al", 0.5155, 0.8929, 0.0885], ["O", 0.4951, 0.5037, 0.6024], ["O", 0.5491, 0.4521, 0.8563], ["O", 0.2821, 0.6164, 0.6316], ["La", 0.6976, 0.1571, 0.6649], ["O", 0.1441, 0.1924, 0.925], ["La", 0.6653, 0.4982, 0.7007], ["La", 0.5001, 0.3342, 0.5062], ["O", 0.5832, 0.9126, 0.956], ["O", 0.8008, 0.2235, 0.1886], ["O", 0.417, 0.9258, 0.3713], ["O", 0.821, 0.5943, 0.6075], ["O", 0.0757, 0.705, 0.6904], ["O", 0.299, 0.276, 0.4934], ["O", 0.2985, 0.623, 0.9494], ["La", 0.1239, 0.3557, 0.4606], ["Al", 0.8617, 0.1499, 0.3014], ["O", 0.0449, 0.5543, 0.091], ["O", 0.3354, 0.0109, 0.6379], ["O", 0.1807, 0.9964, 0.437], ["Al", 0.1476, 0.5741, 0.6714], ["O", 0.346, 0.8127, 0.788], ["O", 0.6845, 0.349, 0.0052], ["La", 0.2098, 0.857, 0.6208], ["O", 0.2584, 0.4838, 0.393], ["Al", 0.8002, 0.3864, 0.9202], ["La", 0.9846, 0.7015, 0.4946], ["O", 0.0529, 0.4988, 0.5755], ["La", 0.7028, 0.6453, 0.2791], ["O", 0.8286, 0.7742, 0.3876], ["O", 0.5923, 0.7304, 0.4283], ["O", 0.4848, 0.2191, 0.6686], ["La", 0.2515, 0.8726, 0.2735], ["O", 0.9339, 0.3619, 0.9748], ["O", 0.9954, 0.5147, 0.3506], ["La", 0.4917, 0.2676, 0.9023], ["O", 0.1192, 0.3245, 0.2249], ["La", 0.4297, 0.6372, 0.1141], ["O", 0.8492, 0.6981, 0.1301], ["O", 0.3543, 0.0997, 0.8692], ["O", 0.7706, 0.4586, 0.3074], ["O", 0.9842, 0.0724, 0.2587], ["O", 0.4925, 0.4613, 0.3388], ["La", 0.1231, 0.1399, 0.1404], ["La", 0.1598, 0.5941, 0.2669], ["La", 0.9506, 0.935, 0.7943], ["La", 0.7201, 0.7703, 0.9674], ["O", 0.6217, 0.9691, 0.6053], ["Al", 0.2156, 0.0626, 0.9076], ["O", 0.8079, 0.9286, 0.0699], ["O", 0.6058, 0.5219, 0.1289], ["O", 0.5628, 0.6486, 0.9579], ["O", 0.4681, 0.2503, 0.1097], ["La", 0.9375, 0.4039, 0.1825], ["La", 0.9368, 0.614, 0.8017], ["O", 0.599, 0.7988, 0.1748], ["La", 0.7341, 0.0918, 0.0144], ["O", 0.7839, 0.0341, 0.3534]]}, "run_times": ["r²SCAN and HSE06 on the channel's crystal in our DFT code (8 atoms): 8 s on 16 vCPUs (Intel Xeon).", "melt, quench and vibrations of the glass with PET-MAD, 6 runs (100 atoms): 1,351 to 2,062 s each on 4 vCPUs (AMD EPYC).", "r²SCAN relaxation of the glass in our DFT code, 6 runs (100 atoms): 191 to 629 s each on 16 vCPUs (AMD EPYC, Intel Xeon).", "levels of the glass in our DFT code, once with HSE06 and twice with dielectric-dependent PBE0, 6 runs (100 atoms): 270 to 634 s each on 16 vCPUs (AMD EPYC, Intel Xeon).", "melt and quench of the insulator on the channel with PET-MAD, 10 runs (270 atoms): 834 to 1,866 s each on 16 vCPUs (AMD EPYC, Intel Xeon).", "r²SCAN relaxation of the stack in our DFT code, 10 runs (366 atoms): 255 to 472 s each on 16 vCPUs (AMD EPYC, Intel Xeon)."]}